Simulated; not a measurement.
{"material": "amorphous SiO₂/largely crystalline HfO₂ with an oxide layer of 75% Ga and 25% Y", "family": "dipole layers between amorphous silica and largely crystalline hafnia", "design": {"dopant": "Ga", "codopant": "Y", "share": 25}, "added_cations_1e14_per_cm2": {"Ga": 5.44, "Y": 1.81}, "method": "Learned potentials made this structure. NEP89 quenched the two films, and PET-MAD relaxed them, and then, with every mass set to 25 u, melted the middle of the stack at 5000 K, held it at 3200 K for 4.5 ps, cooled it to 1400 K in 9 ps and then to 100 K, and relaxed it. r²SCAN at 500 eV (PAW, Γ point, dipole correction) then relaxed it for up to 12 steps, towards 0.12 eV/Å. Atoms tagged 0 stayed where the potentials put them, and those tagged 2 moved as one body. The undoped stacks' and crystalline oxides' values were calculated beforehand in the DFT code, with the same PAW files. A threshold shift is the vacuum step of a blank, which is the same stack with a layer of HfO₂, less this stack's.", "check_against_measurements": "This method missed its check: for six elements, differences between mean shifts were 0.32 V off, where 0.25 was allowed and predicting no change gives 0.44. That supports a large change's direction, and not its size. The other quantities are unchecked. No measured shift was compared for Ga. Measured with Y alone, in other stacks: −0.14 V for 0.1 nm of its oxide, and −0.22 V for 0.7 nm (Zheng et al., IEEE Transactions on Electron Devices, 2022).", "limits": "There is no silicon channel, gate metal or fixed charge, and the layer was put at the interface by hand. The potentials have no explicit long-range electrostatics. PET-MAD's energies favour large dipoles more than r²SCAN's do, so it probably exaggerates differences between layers. The slab's free faces can set its gap. The melt's height is fixed by an assumed volume for each oxide, which the added thickness mostly repeats.", "note": "This is one small glass. Its step scatters from glass to glass by 0.6 to 1.2 V, depending on the layer, so only the mean of many is a prediction. A state's shares are as the DFT code divides it among the atoms, and another division would give other shares.", "zero_of_the_shifts": "The blank only adds HfO₂ to HfO₂, which should shift nothing, yet its vacuum step lies 0.26 ± 0.05 V from that of the stack with no layer, for an unknown cause. So the zero of these shifts is unsure by about that much, and those from the blank were mostly more negative than the measured ones. This layer's mean shift is negative from the blank and positive from the stack with no layer, so the calculation doesn't show which way it moves a threshold.", "threshold_shift_of_all_cells_V": {"mean": -0.03, "standard_error": 0.063, "cells": 128, "mean_from_the_stack_with_no_layer": 0.234}, "r2SCAN": {"vacuum_step_hafnia_less_silica_eV": -2.579, "slab_gap_eV": 3.388, "highest_filled_state_shares": {"Si": 0.03, "O": 0.94, "Hf": 0.0, "Ga": 0.0, "Y": 0.02}, "lowest_empty_state_shares": {"Si": 0.0, "O": 0.39, "Hf": 0.61, "Ga": 0.0, "Y": 0.0}, "threshold_shift_V": 0.558, "largest_force_left_eV_per_angstrom": 0.119, "dopants": {"Ga": {"effective_coordination_number": 4.11, "oxygen_bond_angstrom": 1.863, "share_of_its_oxygens_on_Si": 0.38, "share_of_its_oxygens_on_Hf": 0.62}, "Y": {"effective_coordination_number": 4.13, "oxygen_bond_angstrom": 2.185, "share_of_its_oxygens_on_Si": 0.88, "share_of_its_oxygens_on_Hf": 0.0}}, "Si_O_Si_bridges": 40, "oxygens_on_one_Si": 16, "O_O_bonds": 0}, "structure_from_the_learned_potentials": {"cell_angstrom": [10.5, 10.5, 29.0], "elements": "Si O O Si O O Si O O O O O O O O O O O Si Si O Si O O O O Si Si O O Si O O Si Si O Si O Si Si O O O O Si Si O O O O O O O Si Si O O O Si Si Si O O Si O O O Si O O O Si O Hf Hf O Hf O O O Hf O O Hf O O O O O O Hf Hf Hf O O O O Hf O Hf Hf O O Hf Hf O O Hf O Hf Hf O Hf O Hf O Hf O O O O O Hf O O Hf O O O Hf O O O O O O O O O O O Hf O Hf O Ga Y O O O O Ga Y Ga Ga O O O O Ga O O Ga O", "tags": "11011001011100100110111101100100010001010000011110010010001101101000101011122212211221222112121122221112122112222112111122112212112121122122111211111111111111111111", "positions_angstrom": [[8.622, 8.73, 15.621], [3.108, 6.414, 10.183], [6.627, 9.704, 5.571], [10.379, 0.815, 11.368], [8.973, 5.7, 12.321], [6.718, 4.893, 7.765], [4.509, 2.993, 8.478], [5.87, 2.962, 9.368], [7.6, 8.615, 7.863], [1.141, 0.856, 12.386], [7.439, 3.509, 12.529], [6.194, 7.164, 9.536], [5.556, 5.339, 5.428], [1.045, 4.351, 6.088], [4.064, 9.714, 9.99], [8.348, 3.036, 8.428], [1.243, 9.675, 5.702], [7.73, 4.749, 10.212], [1.501, 6.169, 10.821], [0.204, 8.68, 6.478], [4.15, 4.812, 13.498], [5.288, 5.978, 13.36], [3.75, 0.871, 12.646], [0.912, 7.569, 10.316], [4.457, 6.346, 7.547], [6.979, 9.182, 10.784], [3.718, 3.637, 14.525], [7.862, 9.688, 6.648], [9.864, 2.401, 6.391], [0.909, 4.785, 10.238], [4.021, 10.445, 8.588], [7.293, 3.114, 5.98], [2.915, 6.08, 5.455], [1.065, 3.182, 10.051], [3.371, 5.82, 8.61], [4.822, 3.277, 6.898], [7.117, 3.914, 9.009], [10.324, 9.965, 10.489], [1.555, 5.878, 6.344], [7.625, 4.929, 11.809], [3.652, 4.265, 9.028], [3.831, 10.454, 5.467], [1.917, 5.953, 7.925], [3.85, 1.557, 8.677], [6.113, 4.17, 6.426], [2.453, 1.829, 12.414], [6.255, 5.783, 12.049], [4.73, 7.454, 13.103], [2.821, 5.904, 18.356], [1.891, 1.73, 6.32], [5.171, 9.845, 7.606], [2.333, 2.687, 11.004], [8.015, 0.734, 7.136], [0.844, 2.901, 6.825], [10.347, 5.164, 13.059], [9.223, 9.119, 5.97], [2.683, 10.059, 7.752], [0.941, 3.118, 8.438], [10.364, 8.579, 9.625], [7.392, 8.21, 9.455], [2.395, 0.167, 6.265], [5.923, 10.114, 14.323], [1.168, 5.961, 12.406], [8.362, 2.306, 6.957], [9.016, 0.927, 12.276], [4.749, 7.971, 5.548], [0.517, 7.113, 6.087], [4.431, 6.442, 5.933], [8.95, 7.818, 9.788], [0.293, 8.938, 8.085], [10.38, 2.146, 10.455], [5.069, 9.499, 6.007], [10.357, 3.541, 12.905], [6.407, 2.135, 19.374], [6.795, 2.664, 15.953], [3.738, 9.134, 21.753], [4.856, 7.386, 22.042], [6.221, 0.383, 23.514], [2.97, 8.9, 18.294], [3.737, 5.639, 21.753], [4.854, 0.385, 22.039], [0.024, 5.311, 17.651], [2.649, 2.093, 17.798], [7.519, 9.128, 23.142], [3.738, 2.137, 21.751], [0.07, 9.317, 17.987], [8.989, 5.632, 21.754], [6.265, 2.129, 21.556], [8.664, 0.379, 23.564], [0.115, 7.301, 19.729], [3.822, 0.399, 17.994], [2.271, 9.133, 23.146], [1.147, 5.444, 19.403], [3.414, 3.886, 23.566], [5.431, 5.169, 17.713], [4.991, 2.532, 14.781], [8.663, 3.877, 23.563], [4.853, 3.887, 22.039], [8.668, 7.38, 23.57], [7.516, 2.128, 23.14], [3.726, 3.885, 17.988], [8.705, 10.148, 16.364], [2.334, 3.807, 19.572], [2.268, 2.135, 23.141], [6.598, 6.226, 16.429], [0.972, 3.885, 23.515], [8.99, 9.128, 21.753], [1.3, 9.278, 19.453], [2.55, 2.799, 13.754], [10.108, 7.38, 22.045], [10.104, 3.88, 22.04], [1.019, 9.124, 21.562], [7.519, 5.629, 23.142], [8.187, 8.85, 18.832], [9.078, 0.291, 18.218], [3.42, 7.387, 23.572], [1.232, 2.094, 19.374], [5.528, 7.398, 19.834], [7.59, 0.534, 19.658], [7.885, 6.209, 18.31], [6.267, 9.126, 21.558], [6.226, 7.38, 23.516], [6.34, 5.523, 19.488], [5.046, 3.864, 19.881], [6.222, 3.883, 23.514], [2.268, 5.635, 23.145], [5.028, 0.463, 19.847], [1.015, 2.129, 21.558], [4.824, 7.446, 16.439], [9.035, 3.812, 18.071], [6.266, 5.63, 21.557], [10.391, 0.394, 19.943], [1.016, 5.629, 21.56], [8.01, 1.927, 14.703], [10.286, 3.923, 19.862], [3.414, 0.386, 23.564], [8.988, 2.128, 21.75], [10.262, 5.44, 14.63], [0.977, 7.38, 23.521], [0.973, 0.385, 23.515], [3.884, 10.462, 15.93], [6.368, 9.282, 19.443], [6.248, 5.648, 14.637], [10.104, 0.379, 22.04], [8.812, 8.764, 14.047], [9.318, 7.541, 18.3], [4.861, 7.994, 10.945], [7.615, 3.833, 19.503], [9.455, 7.502, 16.41], [7.759, 4.335, 16.451], [7.767, 2.032, 17.642], [5.434, 9.155, 15.905], [7.547, 9.866, 12.794], [3.152, 7.359, 17.196], [0.414, 6.319, 15.999], [5.653, 9.846, 17.664], [3.374, 4.152, 16.014], [10.235, 2.128, 17.977], [7.109, 8.152, 15.959], [8.836, 2.585, 13.201], [1.876, 7.273, 15.97], [5.201, 2.262, 17.686], [4.433, 0.727, 14.31], [2.403, 0.442, 19.599]]}, "structure_after_r2SCAN": {"cell_angstrom": [10.5, 10.5, 29.0], "elements": "Si O O Si O O Si O O O O O O O O O O O Si Si O Si O O O O Si Si O O Si O O Si Si O Si O Si Si O O O O Si Si O O O O O O O Si Si O O O Si Si Si O O Si O O O Si O O O Si O Hf Hf O Hf O O O Hf O O Hf O O O O O O Hf Hf Hf O O O O Hf O Hf Hf O O Hf Hf O O Hf O Hf Hf O Hf O Hf O Hf O O O O O Hf O O Hf O O O Hf O O O O O O O O O O O Hf O Hf O Ga Y O O O O Ga Y Ga Ga O O O O Ga O O Ga O", "tags": "11011001011100100110111101100100010001010000011110010010001101101000101011122212211221222112121122221112122112222112111122112212112121122122111211111111111111111111", "positions_angstrom": [[8.875, 9.199, 15.342], [3.108, 6.451, 10.156], [6.627, 9.704, 5.571], [10.393, 0.966, 11.369], [9.025, 5.831, 12.264], [6.718, 4.893, 7.765], [4.509, 2.993, 8.478], [5.865, 2.98, 9.387], [7.6, 8.615, 7.863], [1.156, 1.072, 12.387], [7.469, 3.644, 12.463], [6.241, 7.167, 9.553], [5.556, 5.339, 5.428], [1.045, 4.351, 6.088], [4.047, 9.727, 9.997], [8.348, 3.036, 8.428], [1.243, 9.675, 5.702], [7.768, 4.816, 10.152], [1.5, 6.271, 10.76], [0.204, 8.68, 6.478], [4.128, 5.176, 13.307], [5.415, 6.176, 13.329], [3.778, 1.222, 12.525], [0.947, 7.709, 10.334], [4.457, 6.346, 7.547], [6.921, 9.296, 10.648], [3.732, 4.015, 14.368], [7.862, 9.688, 6.648], [9.864, 2.401, 6.391], [0.804, 4.942, 10.154], [4.021, 10.445, 8.588], [7.293, 3.114, 5.98], [2.915, 6.08, 5.455], [1.002, 3.335, 10.022], [3.371, 5.82, 8.61], [4.822, 3.277, 6.898], [7.117, 3.914, 9.009], [10.356, 10.113, 10.478], [1.555, 5.878, 6.344], [7.689, 5.048, 11.733], [3.652, 4.265, 9.028], [3.831, 10.454, 5.467], [1.917, 5.953, 7.925], [3.85, 1.557, 8.677], [6.113, 4.17, 6.426], [2.432, 2.102, 12.378], [6.353, 5.93, 12.021], [5.075, 7.733, 13.145], [3.056, 6.448, 18.14], [1.891, 1.73, 6.32], [5.171, 9.845, 7.606], [2.282, 2.928, 10.972], [8.015, 0.734, 7.136], [0.844, 2.901, 6.825], [10.403, 5.331, 13.022], [9.223, 9.119, 5.97], [2.683, 10.059, 7.752], [0.941, 3.118, 8.438], [10.38, 8.696, 9.642], [7.403, 8.246, 9.433], [2.395, 0.167, 6.265], [6.059, 10.539, 14.073], [1.241, 6.048, 12.346], [8.362, 2.306, 6.957], [9.015, 1.086, 12.26], [4.749, 7.971, 5.548], [0.517, 7.113, 6.087], [4.431, 6.442, 5.933], [8.963, 7.952, 9.855], [0.293, 8.938, 8.085], [10.329, 2.317, 10.488], [5.069, 9.499, 6.007], [10.394, 3.71, 12.957], [6.645, 2.704, 19.117], [6.857, 3.402, 15.745], [3.987, 9.694, 21.501], [5.105, 7.945, 21.79], [6.47, 0.942, 23.262], [3.174, 9.413, 18.048], [3.986, 6.199, 21.502], [5.102, 0.944, 21.788], [0.241, 5.864, 17.453], [2.873, 2.602, 17.578], [7.768, 9.688, 22.891], [3.987, 2.696, 21.5], [0.29, 9.866, 17.717], [9.238, 6.191, 21.502], [6.514, 2.688, 21.304], [8.912, 0.938, 23.313], [0.327, 7.857, 19.494], [4.035, 0.905, 17.753], [2.52, 9.692, 22.895], [1.373, 5.984, 19.164], [3.663, 4.446, 23.314], [5.668, 5.655, 17.462], [5.047, 2.979, 14.597], [8.912, 4.437, 23.312], [5.102, 4.447, 21.788], [8.917, 7.94, 23.319], [7.765, 2.687, 22.888], [3.922, 4.416, 17.766], [8.898, 10.61, 16.102], [2.542, 4.337, 19.327], [2.517, 2.694, 22.89], [6.868, 6.721, 16.212], [1.221, 4.445, 23.264], [9.239, 9.688, 21.501], [1.505, 9.817, 19.193], [2.553, 3.117, 13.692], [10.356, 7.94, 21.793], [10.352, 4.439, 21.789], [1.268, 9.683, 21.311], [7.767, 6.189, 22.891], [8.416, 9.412, 18.584], [9.278, 0.844, 17.92], [3.669, 7.947, 23.321], [1.454, 2.614, 19.118], [5.733, 7.959, 19.612], [7.818, 1.09, 19.39], [8.038, 6.842, 18.081], [6.516, 9.686, 21.307], [6.475, 7.94, 23.264], [6.541, 6.084, 19.239], [5.263, 4.412, 19.647], [6.471, 4.443, 23.262], [2.517, 6.195, 22.894], [5.265, 1.009, 19.588], [1.264, 2.688, 21.306], [5.078, 7.934, 16.26], [9.266, 4.325, 17.838], [6.515, 6.19, 21.306], [10.607, 0.937, 19.682], [1.265, 6.188, 21.308], [8.041, 2.383, 14.735], [10.522, 4.454, 19.628], [3.663, 0.946, 23.312], [9.236, 2.687, 21.498], [10.374, 5.758, 14.561], [1.226, 7.939, 23.269], [1.221, 0.944, 23.263], [4.066, 10.909, 15.736], [6.602, 9.831, 19.194], [6.264, 5.642, 14.649], [10.353, 0.939, 21.789], [9.126, 9.156, 13.782], [9.554, 8.113, 18.048], [4.882, 8.031, 10.906], [7.838, 4.42, 19.276], [9.684, 7.998, 16.176], [8.076, 4.95, 16.272], [7.954, 2.649, 17.421], [5.65, 9.632, 15.677], [7.575, 9.958, 12.583], [3.372, 7.875, 16.944], [0.633, 6.786, 15.762], [5.901, 10.367, 17.408], [3.447, 4.634, 15.832], [10.462, 2.648, 17.714], [7.334, 8.599, 15.562], [8.873, 2.744, 13.156], [2.094, 7.742, 15.716], [5.409, 2.829, 17.433], [4.599, 1.178, 14.118], [2.624, 0.962, 19.359]]}, "run_times": ["melt and quench of 2 cells with the learned potential PET-MAD, 64 runs (164 atoms): 2,656 to 9,174 s each on 4 vCPUs (AMD EPYC, Intel Xeon).", "r²SCAN relaxation, 128 runs (164 atoms): 116 to 869 s each on 16 vCPUs (AMD EPYC, Intel Xeon).", "HSE06 single point, 4 runs (164 atoms): 796 to 1,583 s each on 16 vCPUs (Intel Xeon)."]}